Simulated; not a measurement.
{"formula": "Sr4Bi2S", "space_group": "Cmce", "property": "band gap under pressure", "method": {"name": "r²SCAN+rVV10, from cells of slightly less and more volume with the shape and atoms relaxed, at 0 K", "program": "dft", "known_error": "In our tests of r²SCAN on nine mostly stiff crystals without moments, the gap's dE/d ln V was on average 1.0 eV from the measured one and its dE/dP 7 meV per GPa, though a soft crystal's error per GPa can be many times that."}, "notes": ["The remaining notes are on the crystal's structure and ground state.", "The ground state's two gaps alone don't show whether spin–orbit coupling has inverted the bands.", "Without spin–orbit coupling, the gap in r²SCAN+rVV10 of a compound of Pb, Bi or Po can be far wider than the real one, as it is in PbTe and Bi₂Te₃.", "With spin–orbit coupling a gap in r²SCAN+rVV10 is usually too narrow, unless the bands are inverted, so it needn't be nearer the real one than the gap without."], "caution": "Some of these results are doubtful; see the notes after them.", "structure": {"cell": {"a": 7.555, "b": 16.947, "c": 8.195}, "sites": [["Sr", "8e", 0.25, 0.0196, 0.25], ["Sr", "8f", 0, 0.1776, 0.9238], ["Bi", "8f", 0, 0.1327, 0.5249], ["S", "4a", 0, 0, 0]], "relaxed_in": "r²SCAN+rVV10", "starting_structure": "a calculated one from the Alexandria database"}, "values": {"gap_slope_with_pressure_meV_per_GPa": 70.2, "gap_slope_with_log_volume_eV": -2.34, "least_direct_gap_slope_with_log_volume_eV": -2.34, "hydrostatic_bulk_modulus_GPa": 33.3}, "ground_state": {"method": "r²SCAN+rVV10", "program": "dft", "energy_above_hull_meV_per_atom": 58, "band_gap_eV": 0.98, "band_gap_with_spin_orbit_eV": 0.61, "magnetic_order": "none"}, "notes_on_the_results": {"notes": ["With 2% less and more volume (steps of 0.02 in ln V), and the shape and atoms relaxed, the pressure changes by +0.69 and −0.64 GPa, which is a bulk modulus of 33.3 GPa. Each 1% of volume changes a by 0.42%, b by 0.35% and c by 0.22%.", "The r²SCAN+rVV10 gap changes by +45 meV when squeezed and by −48 meV when stretched, so dE/d ln V is −2.34 eV and dE/dP is 70.2 meV per GPa.", "The gap stays direct, so the least direct gap has nearly the same slope.", "Spin–orbit coupling may invert the bands, and these values, which leave it out, could then be far off."]}, "run_times": {"this_property": ["r²SCAN+rVV10 relaxation in a fixed cell, 8 runs (14 atoms, 90 k-points): from 12 s (1 step) to 24 s (4 steps) on 16 vCPUs (AMD EPYC), summing to 2.4 min.", "r²SCAN+rVV10 single point with band energies, 3 runs (14 atoms, bands at 24 k-points): from 8 s to 12 s (both of those: 48 k-points) on 16 vCPUs (AMD EPYC), summing to 29 s.", "Together these used 46 vCPU-minutes."]}}